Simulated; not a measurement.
{"formula": "Ti3O5", "space_group": "C2/c", "property": "effective masses", "method": {"name": "HSE06 without spin–orbit coupling or phonons, as the bare bands' conductivity masses, averaged over each edge's carriers at 300 K", "program": "dft"}, "notes": ["HSE06 can hold up moments and open a false gap in a compound that is really a metal, as many with one d electron or a mixed valence are.", "Coordinates of k are in the reciprocal axes of the conventional cell.", "The remaining notes are on the crystal's structure and ground state.", "r²SCAN+U can choose the wrong magnetic order, or give one to a crystal that really has none.", "A U can give moments to a compound with one d electron that really has none, as it does the metal SrVO₃, and VO₂, whose ions really pair."], "caution": "Some of these results are doubtful; see the notes after them.", "values": {"electron_mass_mₑ": 2.4, "electron_mass_in_the_lightest_direction_mₑ": 1.2, "electron_mass_in_the_heaviest_direction_mₑ": 6.6, "electron_density_of_states_mass_mₑ": 1.7, "effective_density_of_conduction_states_at_300_K_per_cm3": 5.6e+19, "hole_mass_mₑ": 1.3, "hole_mass_in_the_lightest_direction_mₑ": 0.77, "hole_mass_in_the_heaviest_direction_mₑ": 5.6, "hole_density_of_states_mass_mₑ": 1.0, "effective_density_of_valence_states_at_300_K_per_cm3": 2.6e+19}, "structure": {"cell": {"a": 10.406, "b": 5.056, "c": 7.191, "beta": 112.79}, "sites": [["Ti", "4a", 0, 0, 0], ["Ti", "8f", 0.1324, 0.4899, 0.227], ["O", "4e", 0, 0.1877, 0.25], ["O", "8f", 0.0744, 0.3348, 0.942], ["O", "8f", 0.1849, 0.147, 0.6538]], "relaxed_in": "r²SCAN+U (U = 1.4 eV on Ti)", "starting_structure": "a measured one from the Crystallography Open Database"}, "ground_state": {"method": "r²SCAN+U", "program": "dft", "energy_above_hull_meV_per_atom": 5, "magnetic_order": "ferromagnetic", "kind_of_order_is_decided_in_this_method": false}, "notes_on_the_results": {"notes": ["Electrons at 300 K, from the DFT code's levels in HSE06, without spin–orbit coupling, which isn't set up here for magnets. The sums are on a k-mesh of 2,560 points, which is filled where there are carriers. HSE06's levels were found at 455 distinct points, and give a gap of 0.79 eV. The electrons lie in one valley at the zone-boundary point k = (1, 0, 0).", "Over all their valleys, the conductivity mass is 1.24 mₑ at 7° from c, 3.24 at 7° from the normal to the bc plane and 6.59 along b, with a harmonic mean of 2.36. The density-of-states mass is 1.71 mₑ, and so the complexity factor is 0.6, which is that mass over the conductivity mass's harmonic mean in all three directions, both unrounded, to the power 3/2. Among the calculated states within 0.1 eV of the edge, the next band of its spin lies at least 0.17 eV higher at the same wavevector.", "The electrons' edge is of the majority spin. The density-of-states mass is that of one band with both spins which would hold as many carriers. The masses are averaged over any magnetic domains, with the moments held in their order, which a real crystal may have lost at 300 K.", "Holes at 300 K, from the DFT code's levels in HSE06, without spin–orbit coupling, which isn't set up here for magnets. The sums are on a k-mesh of 2,592 points, which is filled where there are carriers. HSE06's levels were found at 176 distinct points, and give a gap of 0.79 eV. The holes lie in one valley at the zone-boundary point k = (1, 0, 0).", "Over all their valleys, the conductivity mass is 0.77 mₑ along b, 1.30 at 28° from c and 5.63 at 28° from the normal to the bc plane, with a harmonic mean of 1.33. The density-of-states mass is 1.03 mₑ, and so the complexity factor is 0.7, which is that mass over the conductivity mass's harmonic mean in all three directions, both unrounded, to the power 3/2. Among the calculated states within 0.1 eV of the edge, the next band of its spin lies at least 0.31 eV lower at the same wavevector.", "The holes' edge is of the majority spin. The density-of-states mass is that of one band with both spins which would hold as many carriers. The masses are averaged over any magnetic domains, with the moments held in their order, which a real crystal may have lost at 300 K.", "The remaining notes are on the crystal's structure and ground state.", "The crystal lies 5 meV per atom above another structure of this formula, one from the Materials Project in space group C2/m.", "The magnetic order is undecided, since the lowest states are too close to rank with confidence."], "on_the_method": {"known_error": "We have no test on magnets or on so narrow a gap, and in our tests on 15 crystals without moments and with gaps over 1 eV, HSE06's electron masses were typically 10% from the measured ones, while holes' are less sure."}}, "run_times": {"this_property": ["HSE06 single point with band energies, 41 runs (16 atoms, 45 k-points, spin-polarised): from 2.7 min (bands at 5 k-points) to 22 min (bands at 17 k-points) on 16 vCPUs, summing to 5.2 h.", "PBEsol+U single point, 2 runs (16 atoms, 15 k-points, spin-polarised): 7 to 8 s each on 4 vCPUs (AMD EPYC).", "PBEsol+U search for the lowest filling of the orbitals (16 atoms, 15 k-points, spin-polarised, light settings): 68 s on 4 vCPUs (Intel Xeon).", "Together these used 83 vCPU-hours."]}}